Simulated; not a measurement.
{"molecule": "W(CO)4(py)", "what": "How tetracarbonyl(pyridine)tungsten ionises, takes up an electron and breaks into ions, in the gas", "formula": "C9H5NO4W", "ligands": {"CO": "carbonyl", "py": "pyridine"}, "about": "Each species is calculated as one molecule in vacuum, in its lowest form found. Molecules are chosen to fill series, and some have never been made.", "series": ["The ions of M(CO)4(py), in the gas", "The ions of W(CO)4L (L neutral), in the gas", "Ions by the loss of CO from M(CO)4(py), in the gas", "Ions by the loss of CO from W(CO)4L (L neutral), in the gas", "Ions by the loss of py from M(CO)4(py), in the gas", "Ions by the loss of L from W(CO)4L (L neutral), in the gas"], "method": {"program": "PySCF 2.15.1, with density fitting. Our own code converges most of its orbitals, by direct minimisation, moves the atoms, and does some of its sums in a faster order.", "structures": "Relaxed in ωB97X-D3(BJ) and def2-TZVP (def2-SVP on C and H past 12 atoms), with core potentials beyond Kr, and with diffuse s and p functions for an anion. Differences of its forces gave the harmonic vibrations. Hirshfeld's charges and spins rest on spherical, spin-restricted Hartree–Fock atoms in their ground configurations, with fractional fillings.", "search": "A neutral's shapes, conformers and spins were searched with the learned potential OrbMol-v2, and then with DFT. Each ion was relaxed in its likely spins, first in def2-SVP, from the neutral's structure, from forms that the potential proposed and, with up to 8 atoms, from stretched and bent ones. It's the lowest form that any start reached, even if its bonds changed. Other isomers weren't searched for, and may lie lower.", "energies": "Differences of single points on those structures, with all electrons and scalar relativity (X2C), in x2c-TZVPPall with diffuse s, p and d functions (on H, x2c-TZVPall with a diffuse s). Each electronic state is the lowest found in ωB97X-D3(BJ), and the other methods start from it. Open shells are unrestricted, and so is a singlet where that was found to lower it. The main method is ωB97M-V, whose VV10 term is added after convergence, and B2GP-PLYP is a double hybrid. Each species has the spin that is lowest in ωB97M-V, unless all three other functionals put another lower. PBE0, and r²SCAN more so, tend to spread a hole or an extra electron too widely, which makes such ions too stable. An anion counts only if it holds its electron, in ωB97M-V and at its own structure, since the energy of one that doesn't depends on the basis.", "shared_terms": "Every method's value includes the same spin–orbit shift, from two-component X2C with Boettger's screening, in a split-valence basis, with 30% exact and 70% non-collinear Slater exchange, whose spin part is scaled where a transition metal's spin would otherwise change. In tests that scaling itself lowered a state by up to 0.14 eV (2% of an ionisation energy), and which states had it isn't recorded. The shift can also miss much of a degenerate level's lowering, which matters most in small radicals of heavy metals. Adiabatic values and thresholds are for 0 K, with the same unscaled zero-point energies. Vertical ones have none. An affinity is positive where the anion lies below the neutral.", "neutrals_whose_search_was_refined_in_PBE0-D3(BJ)_in_dft": ["W(CO)4(py)", "CO", "W(CO)4", "pyridine"]}, "checks_against_measurements": ["On 24 measured vertical ionisation energies of transition metals' compounds (d⁰ and d¹⁰ halides and oxides, metallocenes and two carbonyls), ωB97M-V is off by a mean of 0.22 eV (2.3%), which passes the limit of 5% that was set beforehand, as do its trends. It had no case like this one, so this counts as unchecked.", "On 23 measured adiabatic ionisation energies of transition metals' compounds (small oxides, carbonyls, Cp compounds and three monofluorides), ωB97M-V is off by a mean of 0.22 eV (2.9%), which passes the limit of 5% that was set beforehand, as do its trends. It had no case like this one, so this counts as unchecked.", "On 36 measured adiabatic electron affinities of transition metals' compounds (mostly oxides and carbonyls, with only two halides), ωB97M-V is off by a mean of 0.20 eV (9.8%), which passes the limit of 12% that was set beforehand, as do its trends. It had no case like this one, so this counts as unchecked.", "On 14 measured vertical detachment energies (two thirds of them of metal halides' closed-shell anions), ωB97M-V is off by a mean of 0.13 eV (2.7%), but that is too few to judge. It gave no value for 1 more. Its mean signed error is -2.0%, and its largest is 0.22 eV. Its differences between related molecules are 17% off, and 5 of the 5 that are clearly not zero have the right sign. The other methods' mean errors are PBE0-D3(BJ) 11.1% on 14, r²SCAN-D4 15.0% on 14, B2GP-PLYP-D3(BJ) 5.4% on 14, CCSD(T) 1.2% on 14.", "On 16 measured thresholds of dissociative ionisation (of halomethanes, three hydrides and three carbonyls), ωB97M-V is off by a mean of 0.25 eV (2.1%), which passes the limit of 3% that was set beforehand, as do its trends. It had no case like this one, so this counts as unchecked.", "Vertical affinities and the other thresholds have no check of their own."], "check_of_the_search": "120 of these molecules, of up to 25 atoms, were drawn at random and calculated again from other starts, with twice the search. Of 63 main-group ones, 59 kept their ionisation energies and adiabatic affinity within 0.05 eV (about 0.5% of an ionisation energy), and in 1 a value changed by over 0.2 eV or only one search found the ion. Of 57 with a transition metal, 54 kept their ionisation energies and adiabatic affinity within 0.05 eV (about 0.5% of an ionisation energy), and in none a value changed by over 0.2 eV or only one search found the ion.", "check_in_a_second_code": "Psi4 1.11 repeated ωB97M-V's single points for 56 small molecules drawn at random, from its own first guess and with no search for the electronic state. Of 99 adiabatic ionisation energies and affinities, 88 agree within 0.02 eV (about 0.2% of an ionisation energy, or 1% of an affinity), and 9 differ by over 0.1 eV. In 8 of those Psi4's total energies are the higher, as they would be if it stopped in a higher state. The median difference is 0.3 meV. ", "doubts": ["Some of these results are doubtful; see the notes after them."], "ionisation": {"vertical_ionisation_energy": {"eV": {"ωB97M-V": 6.99, "PBE0-D3(BJ)": 7.25, "r²SCAN-D4": 7.34, "B2GP-PLYP-D3(BJ)": 7.36}, "agreement": "They agree on its sign, and span 0.37 eV (5% of ωB97M-V's).", "of_which_eV": {"spin–orbit": -0.04}}, "adiabatic_ionisation_energy": {"eV": {"ωB97M-V": 6.74, "PBE0-D3(BJ)": 7.07, "r²SCAN-D4": 7.2, "B2GP-PLYP-D3(BJ)": 7.18}, "agreement": "They agree on its sign, and span 0.46 eV (7% of ωB97M-V's).", "of_which_eV": {"zero-point": -0.02, "spin–orbit": -0.01}}, "the_ion's_relaxation_from_the_neutral's_structure_in_ωB97M-V_eV": -0.26, "the_orbital_that_is_emptied_in_ωB97M-V": {"percent_on": {"W 5d": 57, "O 2p": 22, "C 2p": 16}, "rms_radius_Å": 1.9, "without_that_electron_it_is_a": "doublet"}}, "attachment": {"vertical_electron_affinity": {"eV": {"ωB97M-V": 1.1, "PBE0-D3(BJ)": 1.4, "r²SCAN-D4": 1.52, "B2GP-PLYP-D3(BJ)": 1.17}, "agreement": "They agree on its sign, and span 0.42 eV (38% of ωB97M-V's).", "of_which_eV": {"spin–orbit": 0.0}}, "adiabatic_electron_affinity": {"eV": {"ωB97M-V": 1.5, "PBE0-D3(BJ)": 1.69, "r²SCAN-D4": 1.82, "B2GP-PLYP-D3(BJ)": 1.48}, "agreement": "They agree on its sign, and span 0.34 eV (23% of ωB97M-V's).", "of_which_eV": {"zero-point": 0.11, "spin–orbit": -0.01}}, "anion's_vertical_detachment_energy": {"eV": {"ωB97M-V": 1.73, "PBE0-D3(BJ)": 1.93, "r²SCAN-D4": 2.01, "B2GP-PLYP-D3(BJ)": 1.65}, "agreement": "They agree on its sign, and span 0.36 eV (21% of ωB97M-V's).", "of_which_eV": {"spin–orbit": 0.0}}, "the_ion's_relaxation_from_the_neutral's_structure_in_ωB97M-V_eV": -0.3, "the_extra_electron's_orbital_in_the_relaxed_anion_in_ωB97M-V": {"percent_on": {"C 2p": 68, "N 2p": 19, "W 5d": 6}, "rms_radius_Å": 2.2, "without_that_electron_it_is_a": "singlet"}}, "breaking": {"a_threshold_is": "The least energy that an electron has to bring, for two parts at rest in their lowest forms. An ion can appear later than that, since no barrier or rate of breaking is calculated, and attachment happens only at the molecule's resonances, which aren't calculated either. A negative threshold means that the step gives out energy. To break a bond into neutrals or an ion pair, an electron usually has to excite the molecule first, which can take several eV more than the energy given. Only the breaks that are listed were calculated, and another, such as one within a ligand or the loss of H2 or HX, may need less.", "breaks": [{"parts": [{"species": "W(CO)3(py)", "name": "tricarbonyl(pyridine)tungsten", "spins": {"W(CO)3(py)": "singlet", "W(CO)3(py)⁺": "doublet", "W(CO)3(py)⁻": "doublet"}, "in_ωB97M-V_eV": {"adiabatic ionisation energy": 6.53, "adiabatic electron affinity": 1.72}}, {"species": "CO", "name": "carbon monoxide", "spins": {"CO": "singlet", "CO⁺": "doublet"}, "in_ωB97M-V_eV": {"adiabatic ionisation energy": 14.21}, "notes": ["No form of CO⁻ was found that holds its electron and lies less than 1 eV above CO, in ωB97X-D3(BJ) and without zero-point energy."]}], "thresholds": [{"bond dissociation energy at 0 K": "W(CO)4(py) → W(CO)3(py) + CO", "eV": {"ωB97M-V": 1.74, "PBE0-D3(BJ)": 1.95, "r²SCAN-D4": 2.0, "B2GP-PLYP-D3(BJ)": 1.91}, "agreement": "They agree on its sign, and span 0.26 eV (15% of ωB97M-V's).", "of_which_eV": {"zero-point": -0.1, "spin–orbit": 0.0}}, {"dissociative ionisation": "e⁻ + W(CO)4(py) → W(CO)3(py)⁺ + CO + 2 e⁻", "eV": {"ωB97M-V": 8.27, "PBE0-D3(BJ)": 8.81, "r²SCAN-D4": 8.98, "B2GP-PLYP-D3(BJ)": 8.88}, "agreement": "They agree on its sign, and span 0.71 eV (9% of ωB97M-V's).", "of_which_eV": {"zero-point": -0.11, "spin–orbit": -0.03}, "dissociation_energy_of_W(CO)4(py)⁺_into_these_in_ωB97M-V_eV": 1.53}, {"dissociative ionisation": "e⁻ + W(CO)4(py) → W(CO)3(py) + CO⁺ + 2 e⁻", "eV": {"ωB97M-V": 15.96, "PBE0-D3(BJ)": 15.93, "r²SCAN-D4": 15.84, "B2GP-PLYP-D3(BJ)": 15.94}, "agreement": "They agree on its sign, and span 0.12 eV (1% of ωB97M-V's).", "of_which_eV": {"zero-point": -0.09, "spin–orbit": 0.0}, "dissociation_energy_of_W(CO)4(py)⁺_into_these_in_ωB97M-V_eV": 9.21}, {"dissociative attachment": "e⁻ + W(CO)4(py) → W(CO)3(py)⁻ + CO", "eV": {"ωB97M-V": 0.02, "PBE0-D3(BJ)": 0.12, "r²SCAN-D4": 0.11, "B2GP-PLYP-D3(BJ)": 0.24}, "agreement": "They leave its sign open, as one is within 0.05 eV of zero, and span 0.22 eV.", "of_which_eV": {"zero-point": -0.21, "spin–orbit": 0.0}, "dissociation_energy_of_W(CO)4(py)⁻_into_these_in_ωB97M-V_eV": 1.52}, {"ion pair": "e⁻ + W(CO)4(py) → W(CO)3(py)⁻ + CO⁺ + e⁻", "eV": {"ωB97M-V": 14.24, "PBE0-D3(BJ)": 14.09, "r²SCAN-D4": 13.94, "B2GP-PLYP-D3(BJ)": 14.27}, "agreement": "They agree on its sign, and span 0.33 eV (2% of ωB97M-V's).", "of_which_eV": {"zero-point": -0.2, "spin–orbit": 0.0}}]}, {"parts": [{"species": "W(CO)4", "name": "tetracarbonyltungsten", "spins": {"W(CO)4": "singlet", "W(CO)4⁺": "doublet", "W(CO)4⁻": "doublet"}, "in_ωB97M-V_eV": {"adiabatic ionisation energy": 7.83, "adiabatic electron affinity": 1.85}}, {"species": "pyridine", "name": "pyridine", "spins": {"pyridine": "singlet", "pyridine⁺": "doublet"}, "in_ωB97M-V_eV": {"adiabatic ionisation energy": 9.12}, "notes": ["No form of pyridine⁻ was found that holds its electron and lies less than 1 eV above pyridine, in ωB97X-D3(BJ) and without zero-point energy."]}], "thresholds": [{"bond dissociation energy at 0 K": "W(CO)4(py) → W(CO)4 + pyridine", "eV": {"ωB97M-V": 1.72, "PBE0-D3(BJ)": 1.78, "r²SCAN-D4": 1.82, "B2GP-PLYP-D3(BJ)": 1.95}, "agreement": "They agree on its sign, and span 0.23 eV (13% of ωB97M-V's).", "of_which_eV": {"zero-point": -0.06, "spin–orbit": -0.01}}, {"dissociative ionisation": "e⁻ + W(CO)4(py) → W(CO)4⁺ + pyridine + 2 e⁻", "eV": {"ωB97M-V": 9.55, "PBE0-D3(BJ)": 10.01, "r²SCAN-D4": 10.18, "B2GP-PLYP-D3(BJ)": 10.26}, "agreement": "They agree on its sign, and span 0.71 eV (7% of ωB97M-V's).", "of_which_eV": {"zero-point": -0.08, "spin–orbit": -0.03}, "dissociation_energy_of_W(CO)4(py)⁺_into_these_in_ωB97M-V_eV": 2.81}, {"dissociative ionisation": "e⁻ + W(CO)4(py) → W(CO)4 + pyridine⁺ + 2 e⁻", "eV": {"ωB97M-V": 10.84, "PBE0-D3(BJ)": 10.73, "r²SCAN-D4": 10.63, "B2GP-PLYP-D3(BJ)": 11.08}, "agreement": "They agree on its sign, and span 0.45 eV (4% of ωB97M-V's).", "of_which_eV": {"zero-point": -0.12, "spin–orbit": -0.01}, "dissociation_energy_of_W(CO)4(py)⁺_into_these_in_ωB97M-V_eV": 4.1}, {"dissociative attachment": "e⁻ + W(CO)4(py) → W(CO)4⁻ + pyridine", "eV": {"ωB97M-V": -0.13, "PBE0-D3(BJ)": -0.25, "r²SCAN-D4": -0.34, "B2GP-PLYP-D3(BJ)": -0.03}, "agreement": "They leave its sign open, as one is within 0.05 eV of zero, and span 0.31 eV (238% of ωB97M-V's).", "of_which_eV": {"zero-point": -0.09, "spin–orbit": -0.03}, "dissociation_energy_of_W(CO)4(py)⁻_into_these_in_ωB97M-V_eV": 1.37}, {"ion pair": "e⁻ + W(CO)4(py) → W(CO)4⁻ + pyridine⁺ + e⁻", "eV": {"ωB97M-V": 8.99, "PBE0-D3(BJ)": 8.69, "r²SCAN-D4": 8.48, "B2GP-PLYP-D3(BJ)": 9.1}, "agreement": "They agree on its sign, and span 0.62 eV (7% of ωB97M-V's).", "of_which_eV": {"zero-point": -0.15, "spin–orbit": -0.03}}]}], "notes": ["In ωB97M-V the lowest dissociative ionisation here is e⁻ + W(CO)4(py) → W(CO)3(py)⁺ + CO + 2 e⁻, at 8.27 eV. It's the lowest in the other methods too.", "In ωB97M-V the lowest dissociative attachment here is e⁻ + W(CO)4(py) → W(CO)4⁻ + pyridine, at -0.13 eV. It's the lowest in the other methods too."]}, "structures": [{"species": "W(CO)4(py)", "spin": "singlet", "in_ωB97X-D3(BJ)": {"parts": [{"part": "W", "count": 1, "Hirshfeld_charge_e": 0.14}, {"part": "CO", "count": 1, "distances_Å": {"W–C": 1.935}, "Hirshfeld_charge_e": -0.15}, {"part": "CO", "count": 2, "distances_Å": {"W–C": 2.039}, "Hirshfeld_charge_e": -0.07}, {"part": "CO", "count": 1, "distances_Å": {"W–C": 1.971}, "Hirshfeld_charge_e": -0.14}, {"part": "py", "count": 1, "distances_Å": {"W–N": 2.277}, "Hirshfeld_charge_e": 0.3}], "angles_degrees": {"C–W–C": [86, 87, 88, 169], "C–W–N": [95, 112, 160]}, "zero_point_energy_eV": 3.41, "atoms_Å": "W 0.000 0.000 0.000; C 1.155 -1.343 -0.780; O 1.823 -2.149 -1.277; C -0.902 -1.530 1.002; O -1.288 -2.436 1.596; C 1.241 0.064 1.530; O 1.947 0.127 2.443; C 1.231 1.383 -0.854; O 2.024 2.093 -1.290; C -2.962 -0.174 -1.161; C -4.098 0.127 -1.904; C -4.026 1.133 -2.865; C -2.814 1.799 -3.045; C -1.727 1.438 -2.258; N -1.791 0.469 -1.326; H -2.976 -0.961 -0.407; H -5.020 -0.430 -1.727; H -4.900 1.393 -3.468; H -2.702 2.592 -3.788; H -0.761 1.931 -2.374"}}, {"species": "W(CO)4(py)⁺", "spin": "doublet", "⟨S²⟩_in_ωB97M-V": 0.76, "spins_relaxed": ["doublet", "quartet"], "starts_relaxed": {"by the learned potential": 46, "by DFT": 6}, "in_ωB97X-D3(BJ)": {"parts": [{"part": "W", "count": 1, "Hirshfeld_charge_e": 0.31, "Hirshfeld_spin": 0.61}, {"part": "CO", "count": 1, "distances_Å": {"W–C": 2.03}, "Hirshfeld_charge_e": 0.07, "Hirshfeld_spin": 0.17}, {"part": "CO", "count": 2, "distances_Å": {"W–C": 2.066}, "Hirshfeld_charge_e": 0.05, "Hirshfeld_spin": 0.0}, {"part": "CO", "count": 1, "distances_Å": {"W–C": 2.004}, "Hirshfeld_charge_e": 0.07, "Hirshfeld_spin": 0.19}, {"part": "py", "count": 1, "distances_Å": {"W–N": 2.212}, "Hirshfeld_charge_e": 0.44, "Hirshfeld_spin": 0.02}], "angles_degrees": {"C–W–C": [87, 88, 89, 90, 91, 179], "C–W–N": [91, 127, 146]}, "zero_point_energy_eV": 3.393, "atoms_Å": "W 0.000 0.000 0.000; C -1.172 0.871 -1.410; O -1.871 1.358 -2.164; C -0.474 -1.831 -0.830; O -0.726 -2.818 -1.334; C 1.524 0.184 -1.289; O 2.416 0.259 -1.994; C 0.478 1.855 0.783; O 0.753 2.889 1.165; C -0.343 -0.196 3.102; C -0.342 -0.731 4.381; C 0.122 -2.034 4.565; C 0.553 -2.759 3.453; C 0.491 -2.166 2.202; N 0.058 -0.899 2.021; H -0.675 0.829 2.928; H -0.688 -0.124 5.220; H 0.148 -2.480 5.563; H 0.923 -3.782 3.547; H 0.799 -2.712 1.308"}}, {"species": "W(CO)4(py)⁻", "spin": "doublet", "⟨S²⟩_in_ωB97M-V": 0.77, "spins_relaxed": ["doublet", "quartet"], "starts_relaxed": {"by the learned potential": 44, "by DFT": 5}, "in_ωB97X-D3(BJ)": {"parts": [{"part": "W", "count": 1, "Hirshfeld_charge_e": 0.13, "Hirshfeld_spin": 0.09}, {"part": "CO", "count": 2, "distances_Å": {"W–C": 2.034}, "Hirshfeld_charge_e": -0.13, "Hirshfeld_spin": 0.01}, {"part": "CO", "count": 2, "distances_Å": {"W–C": 1.954}, "Hirshfeld_charge_e": -0.23, "Hirshfeld_spin": 0.01}, {"part": "py", "count": 1, "distances_Å": {"W–N": 2.143}, "Hirshfeld_charge_e": -0.41, "Hirshfeld_spin": 0.88}], "angles_degrees": {"C–W–C": [85, 86, 87, 168], "C–W–N": [96, 136, 137]}, "zero_point_energy_eV": 3.304, "atoms_Å": "W 0.000 0.000 0.000; C -0.175 1.963 -0.506; O -0.139 3.056 -0.882; C 1.903 0.384 0.217; O 3.032 0.621 0.405; C 0.373 -0.295 -1.895; O 0.537 -0.482 -3.037; C 0.531 -1.949 0.242; O 0.956 -3.025 0.280; C -2.540 1.044 1.509; C -3.644 1.032 2.323; C -4.039 -0.152 3.004; C -3.219 -1.291 2.776; C -2.127 -1.222 1.951; N -1.722 -0.066 1.275; H -2.245 1.957 0.992; H -4.213 1.960 2.435; H -4.913 -0.184 3.657; H -3.444 -2.249 3.256; H -1.504 -2.101 1.783"}}], "notes_on_the_results": {"doubts": ["ωB97M-V lies 0.54 eV outside the other functionals' range for e⁻ + W(CO)4(py) → W(CO)3(py)⁺ + CO + 2 e⁻ (and over 0.3 eV for the adiabatic ionisation energy and 1 more threshold), so the main value is unsure. In smaller compounds of transition metals where it did so, CCSD(T) usually lay towards the others."]}, "run_times": ["ωB97X-D3(BJ) relaxations of a neutral species, with its vibrations, and its single points in four functionals and with spin–orbit coupling, and its ions at that structure, its Hartree–Fock orbitals and its dipole in small fields, in PySCF, 2 runs (18 to 20 atoms): 2,628 to 3,524 s each on 16 vCPUs (AMD EPYC).", "search over the ions' shapes, conformers and spins, with the learned potential OrbMol-v2, 4 runs (9 to 20 atoms): 30 to 279 s each on 4 vCPUs (AMD EPYC).", "ωB97X-D3(BJ) relaxations of a cation, with its vibrations, and its single points in four functionals and with spin–orbit coupling, in PySCF, 2 runs (18 to 20 atoms): 2,214 to 4,220 s each on 16 vCPUs (AMD EPYC, Intel Xeon).", "ωB97X-D3(BJ) relaxations of an anion, with its vibrations, and its single points in four functionals and with spin–orbit coupling, in PySCF, 2 runs (18 to 20 atoms): 1,920 to 4,826 s each on 16 vCPUs (AMD EPYC).", "search over shapes, conformers and spins, with the learned potential OrbMol-v2 (18 atoms): 94 s on 4 vCPUs (AMD EPYC).", "ωB97X-D3(BJ) relaxations of a neutral species, with its vibrations, and its single points in four functionals and with spin–orbit coupling, and its ions at that structure, its Hartree–Fock orbitals and its dipole in small fields, in PySCF, 2 runs (2 to 11 atoms): 21 to 590 s each on 4 vCPUs (AMD EPYC).", "ωB97X-D3(BJ) relaxations of a cation, with its vibrations, and its single points in four functionals and with spin–orbit coupling, in PySCF, 2 runs (2 to 11 atoms): 26 to 1,861 s each on 4 vCPUs (AMD EPYC, Intel Xeon).", "ωB97X-D3(BJ) relaxations of an anion, in PySCF, 2 runs (2 to 11 atoms): 14 to 216 s each on 4 vCPUs (AMD EPYC).", "ωB97X-D3(BJ) relaxations of a neutral species, with its vibrations, and its single points in four functionals and with spin–orbit coupling, and its ions at that structure, its Hartree–Fock orbitals and its dipole in small fields, in PySCF (9 atoms): 1,508 s on 8 vCPUs (AMD EPYC).", "ωB97X-D3(BJ) relaxations of a cation, with its vibrations, and its single points in four functionals and with spin–orbit coupling, in PySCF (9 atoms): 2,378 s on 8 vCPUs (AMD EPYC).", "ωB97X-D3(BJ) relaxations of an anion, with its vibrations, and its single points in four functionals and with spin–orbit coupling, in PySCF (9 atoms): 2,426 s on 8 vCPUs (AMD EPYC)."]}